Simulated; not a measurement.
{"series": "Ions by the loss of Cl from MCl3(OSiH3), in the gas", "what_changes": "the central atom, M", "about": "These values are gathered from the members' own records, and the series may have further members that aren't given here. A pair of members is compared in the methods that have both. The methods disagree on it if two put it in opposite orders, each by more than any stated margin, and it's otherwise too close to tell if one is within that margin. Signs are counted likewise. A percentage is null where the mean size is within the margin. Agreement between methods doesn't show that they're right.", "quantities": [{"quantity": "the threshold at 0 K of dissociative attachment, with the electron on what is lost, in eV", "methods_and_checks": ["A threshold is the least energy that an electron has to bring for the parts at rest, with no barrier or resonance calculated, and a negative one means that the step gives out energy. Single points in PySCF, in a triple-zeta basis with diffuse functions (quadruple zeta for CCSD(T)), on ωB97X-D3(BJ) structures, with a shared spin–orbit shift and, unless the value is vertical, zero-point energy. A member may never have been made. Each ion has the lowest form that any start reached. Other isomers weren't searched for, and may lie lower. Thresholds of attachment aren't checked against measurements."], "members": [{"member": "e⁻ + TiCl3(OSiH3) → TiCl2(OSiH3) + Cl⁻", "note": "ωB97M-V is 0.36 eV from CCSD(T) for this value, so the main value is unsure.", "ωB97M-V": 0.18, "PBE0-D3(BJ)": 0.41, "r²SCAN-D4": 0.7, "B2GP-PLYP-D3(BJ)": 0.6, "CCSD(T)": 0.54}, {"member": "e⁻ + ZrCl3(OSiH3) → ZrCl2(OSiH3) + Cl⁻", "ωB97M-V": 1.38, "PBE0-D3(BJ)": 1.43, "r²SCAN-D4": 1.45, "B2GP-PLYP-D3(BJ)": 1.52, "CCSD(T)": 1.46}, {"member": "e⁻ + HfCl3(OSiH3) → HfCl2(OSiH3) + Cl⁻", "ωB97M-V": 1.71, "PBE0-D3(BJ)": 1.71, "r²SCAN-D4": 1.71, "B2GP-PLYP-D3(BJ)": 1.81, "CCSD(T)": 1.74}, {"member": "e⁻ + SiCl3(OSiH3) → SiCl2(OSiH3) + Cl⁻", "ωB97M-V": 1.31, "PBE0-D3(BJ)": 1.18, "r²SCAN-D4": 1.11, "B2GP-PLYP-D3(BJ)": 1.23, "CCSD(T)": 1.31}, {"member": "e⁻ + GeCl3(OSiH3) → GeCl2(OSiH3) + Cl⁻", "ωB97M-V": 0.29, "PBE0-D3(BJ)": 0.3, "r²SCAN-D4": 0.22, "B2GP-PLYP-D3(BJ)": 0.36, "CCSD(T)": 0.42}, {"member": "e⁻ + SnCl3(OSiH3) → SnCl2(OSiH3) + Cl⁻", "ωB97M-V": 0.02, "PBE0-D3(BJ)": 0.01, "r²SCAN-D4": -0.06, "B2GP-PLYP-D3(BJ)": 0.04, "CCSD(T)": 0.12}], "agreement": {"margin": 0.05, "all methods": {"on_each_member's_sign": {"agree": 5, "disagree": 1}, "on_each_pair's_order": {"agree": 14, "disagree": 1}}, "PBE0-D3(BJ) against ωB97M-V": {"on_each_member's_sign": {"agree": 5, "disagree": 0, "too_close_to_tell": 1}, "on_each_pair's_order": {"agree": 14, "disagree": 1}, "mean_difference": 0.025, "mean_absolute_difference_as_percent_of_the_mean_size": 8.8, "mean_absolute_difference_in_changes_between_members_as_percent_of_their_mean_size": 15.2}, "r²SCAN-D4 against ωB97M-V": {"on_each_member's_sign": {"agree": 5, "disagree": 0, "too_close_to_tell": 1}, "on_each_pair's_order": {"agree": 14, "disagree": 1}, "mean_difference": 0.04, "mean_absolute_difference_as_percent_of_the_mean_size": 19.2, "mean_absolute_difference_in_changes_between_members_as_percent_of_their_mean_size": 31.5}, "B2GP-PLYP-D3(BJ) against ωB97M-V": {"on_each_member's_sign": {"agree": 5, "disagree": 0, "too_close_to_tell": 1}, "on_each_pair's_order": {"agree": 14, "disagree": 1}, "mean_difference": 0.112, "mean_absolute_difference_as_percent_of_the_mean_size": 17.0, "mean_absolute_difference_in_changes_between_members_as_percent_of_their_mean_size": 22.1}, "CCSD(T) against ωB97M-V": {"on_each_member's_sign": {"agree": 5, "disagree": 0, "too_close_to_tell": 1}, "on_each_pair's_order": {"agree": 14, "disagree": 1}, "mean_difference": 0.117, "mean_absolute_difference_as_percent_of_the_mean_size": 14.3, "mean_absolute_difference_in_changes_between_members_as_percent_of_their_mean_size": 16.2}}}, {"quantity": "the threshold at 0 K of dissociative ionisation, in eV", "methods_and_checks": ["A threshold is the least energy that an electron has to bring for the parts at rest, with no barrier or resonance calculated, and a negative one means that the step gives out energy. Single points in PySCF, in a triple-zeta basis with diffuse functions (quadruple zeta for CCSD(T)), on ωB97X-D3(BJ) structures, with a shared spin–orbit shift and, unless the value is vertical, zero-point energy. A member may never have been made. Each ion has the lowest form that any start reached. Other isomers weren't searched for, and may lie lower. The check that follows covers only the members that are marked as within it. On 16 measured thresholds of dissociative ionisation (of halomethanes, three hydrides and three carbonyls), ωB97M-V is off by a mean of 0.25 eV (2.1%), which passes the limit of 3% that was set beforehand, as do its trends."], "members": [{"member": "e⁻ + TiCl3(OSiH3) → TiCl2(OSiH3)⁺ + Cl + 2 e⁻", "ωB97M-V": 12.25, "PBE0-D3(BJ)": 12.22, "r²SCAN-D4": 12.29, "B2GP-PLYP-D3(BJ)": 12.22, "CCSD(T)": 12.29}, {"member": "e⁻ + ZrCl3(OSiH3) → ZrCl2(OSiH3)⁺ + Cl + 2 e⁻", "ωB97M-V": 12.28, "PBE0-D3(BJ)": 12.21, "r²SCAN-D4": 12.26, "B2GP-PLYP-D3(BJ)": 12.28, "CCSD(T)": 12.3}, {"member": "e⁻ + HfCl3(OSiH3) → HfCl2(OSiH3)⁺ + Cl + 2 e⁻", "ωB97M-V": 12.56, "PBE0-D3(BJ)": 12.48, "r²SCAN-D4": 12.58, "B2GP-PLYP-D3(BJ)": 12.56, "CCSD(T)": 12.56}, {"member": "e⁻ + SiCl3(OSiH3) → SiCl2(OSiH3)⁺ + Cl + 2 e⁻", "ωB97M-V": 12.06, "PBE0-D3(BJ)": 12.07, "r²SCAN-D4": 12.11, "B2GP-PLYP-D3(BJ)": 11.98, "CCSD(T)": 12.08}, {"member": "e⁻ + GeCl3(OSiH3) → GeCl2(OSiH3)⁺ + Cl + 2 e⁻", "ωB97M-V": 11.97, "PBE0-D3(BJ)": 11.94, "r²SCAN-D4": 12.0, "B2GP-PLYP-D3(BJ)": 11.9, "CCSD(T)": 11.97}, {"member": "e⁻ + SnCl3(OSiH3) → SnCl2(OSiH3)⁺ + Cl + 2 e⁻", "ωB97M-V": 12.03, "PBE0-D3(BJ)": 11.96, "r²SCAN-D4": 12.03, "B2GP-PLYP-D3(BJ)": 11.95, "CCSD(T)": 12.02}], "agreement": {"margin": 0.05, "all methods": {"on_each_member's_sign": {"agree": 6, "disagree": 0}, "on_each_pair's_order": {"agree": 12, "disagree": 0, "too_close_to_tell": 3}}, "PBE0-D3(BJ) against ωB97M-V": {"on_each_member's_sign": {"agree": 6, "disagree": 0}, "on_each_pair's_order": {"agree": 12, "disagree": 0, "too_close_to_tell": 3}, "mean_difference": -0.045, "mean_absolute_difference_as_percent_of_the_mean_size": 0.4, "mean_absolute_difference_in_changes_between_members_as_percent_of_their_mean_size": 15.7}, "r²SCAN-D4 against ωB97M-V": {"on_each_member's_sign": {"agree": 6, "disagree": 0}, "on_each_pair's_order": {"agree": 12, "disagree": 0, "too_close_to_tell": 3}, "mean_difference": 0.02, "mean_absolute_difference_as_percent_of_the_mean_size": 0.2, "mean_absolute_difference_in_changes_between_members_as_percent_of_their_mean_size": 12.3}, "B2GP-PLYP-D3(BJ) against ωB97M-V": {"on_each_member's_sign": {"agree": 6, "disagree": 0}, "on_each_pair's_order": {"agree": 12, "disagree": 0, "too_close_to_tell": 3}, "mean_difference": -0.0433, "mean_absolute_difference_as_percent_of_the_mean_size": 0.4, "mean_absolute_difference_in_changes_between_members_as_percent_of_their_mean_size": 17.5}, "CCSD(T) against ωB97M-V": {"on_each_member's_sign": {"agree": 6, "disagree": 0}, "on_each_pair's_order": {"agree": 12, "disagree": 0, "too_close_to_tell": 3}, "mean_difference": 0.0117, "mean_absolute_difference_as_percent_of_the_mean_size": 0.1, "mean_absolute_difference_in_changes_between_members_as_percent_of_their_mean_size": 8.5}}}, {"quantity": "the threshold at 0 K of dissociative attachment, with the electron on what remains, in eV", "methods_and_checks": ["A threshold is the least energy that an electron has to bring for the parts at rest, with no barrier or resonance calculated, and a negative one means that the step gives out energy. Single points in PySCF, in a triple-zeta basis with diffuse functions (quadruple zeta for CCSD(T)), on ωB97X-D3(BJ) structures, with a shared spin–orbit shift and, unless the value is vertical, zero-point energy. A member may never have been made. Each ion has the lowest form that any start reached. Other isomers weren't searched for, and may lie lower. Thresholds of attachment aren't checked against measurements."], "members": [{"member": "e⁻ + TiCl3(OSiH3) → TiCl2(OSiH3)⁻ + Cl", "note": "ωB97M-V is 0.48 eV from CCSD(T) for this value, so the main value is unsure. CCSD(T) is unsure, since its triples move it by 0.89 eV for this value.", "ωB97M-V": 2.02, "PBE0-D3(BJ)": 2.29, "r²SCAN-D4": 2.79, "B2GP-PLYP-D3(BJ)": 2.53, "CCSD(T)": 2.5}, {"member": "e⁻ + ZrCl3(OSiH3) → ZrCl2(OSiH3)⁻ + Cl", "ωB97M-V": 3.78, "PBE0-D3(BJ)": 3.93, "r²SCAN-D4": 4.04, "B2GP-PLYP-D3(BJ)": 3.9, "CCSD(T)": 3.73}, {"member": "e⁻ + HfCl3(OSiH3) → HfCl2(OSiH3)⁻ + Cl", "ωB97M-V": 4.11, "PBE0-D3(BJ)": 4.16, "r²SCAN-D4": 4.29, "B2GP-PLYP-D3(BJ)": 4.14, "CCSD(T)": 3.97}, {"member": "e⁻ + SiCl3(OSiH3) → SiCl2(OSiH3)⁻ + Cl", "ωB97M-V": 2.09, "PBE0-D3(BJ)": 2.15, "r²SCAN-D4": 2.22, "B2GP-PLYP-D3(BJ)": 2.15, "CCSD(T)": 2.16}, {"member": "e⁻ + GeCl3(OSiH3) → GeCl2(OSiH3)⁻ + Cl", "ωB97M-V": 0.08, "PBE0-D3(BJ)": 0.19, "r²SCAN-D4": 0.18, "B2GP-PLYP-D3(BJ)": 0.18, "CCSD(T)": 0.2}, {"member": "e⁻ + SnCl3(OSiH3) → SnCl2(OSiH3)⁻ + Cl", "ωB97M-V": -0.48, "PBE0-D3(BJ)": -0.43, "r²SCAN-D4": -0.44, "B2GP-PLYP-D3(BJ)": -0.54, "CCSD(T)": -0.46}], "agreement": {"margin": 0.05, "all methods": {"on_each_member's_sign": {"agree": 6, "disagree": 0}, "on_each_pair's_order": {"agree": 14, "disagree": 1}}, "PBE0-D3(BJ) against ωB97M-V": {"on_each_member's_sign": {"agree": 6, "disagree": 0}, "on_each_pair's_order": {"agree": 14, "disagree": 1}, "mean_difference": 0.115, "mean_absolute_difference_as_percent_of_the_mean_size": 5.5, "mean_absolute_difference_in_changes_between_members_as_percent_of_their_mean_size": 4.2}, "r²SCAN-D4 against ωB97M-V": {"on_each_member's_sign": {"agree": 6, "disagree": 0}, "on_each_pair's_order": {"agree": 14, "disagree": 1}, "mean_difference": 0.247, "mean_absolute_difference_as_percent_of_the_mean_size": 11.8, "mean_absolute_difference_in_changes_between_members_as_percent_of_their_mean_size": 12.3}, "B2GP-PLYP-D3(BJ) against ωB97M-V": {"on_each_member's_sign": {"agree": 6, "disagree": 0}, "on_each_pair's_order": {"agree": 14, "disagree": 1}, "mean_difference": 0.127, "mean_absolute_difference_as_percent_of_the_mean_size": 7.0, "mean_absolute_difference_in_changes_between_members_as_percent_of_their_mean_size": 9.3}, "CCSD(T) against ωB97M-V": {"on_each_member's_sign": {"agree": 6, "disagree": 0}, "on_each_pair's_order": {"agree": 14, "disagree": 1}, "mean_difference": 0.0833, "mean_absolute_difference_as_percent_of_the_mean_size": 7.0, "mean_absolute_difference_in_changes_between_members_as_percent_of_their_mean_size": 10.7}}}]}